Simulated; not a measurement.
{"material": "amorphous In₇₄Si₂₆ oxide", "family": "amorphous oxide semiconductors", "design": {"base": "In", "second": "Si", "second_percent": 26, "third": null, "third_percent": 0, "fourth": null, "fourth_percent": 0}, "nominal_atomic_percent": {"In": 28.14, "O": 61.98, "Si": 9.89}, "method": "One cell of this glass, which learned potentials quenched from the melt and DFT then relaxed. One cell's values scatter about the glass's. Springs kept the hot anions from pairing. So fast a quench leaves more disorder than a real glass has, and the composition may really crystallise or unmix. VASP then calculated the cells in r²SCAN+rVV10 at one k-point, without spin. A cell counts as relaxed if no force is over 0.15 eV/Å. A learned potential proposes how the ions follow a strain or a field, and directions in which it slides are pinned. That can leave one cell's modulus a fifth too high. The moduli are Voigt's averages, an upper bound. Neighbours are counted within 1.32 times the cation's usual distance to its three nearest anions, and their means are over the cations. The mean bond length averages each kind of bond's median. The formation energy is from the elements' crystals and molecules, whose runs had their own cutoff and k-meshes, with no correction. The electrons' responses are plain r²SCAN's. ε∞ is from our DFT code, by perturbation theory on a 3×3×3 mesh, with the cells as VASP had relaxed them. The ions' part of κ is VASP's, with Born charges from a finite field at one k-point. The spectrum is VASP's, of independent electrons on a 3×3×3 mesh, with the empty bands raised by HSE06's shift. Tauc's line is fitted where α is 30,000 to 200,000 per cm, and no gap is given where it ends well below the cells' lowest transitions. The index is at 633 nm, from our DFT code's ε∞, with that spectrum's dispersion.", "check_against_measurements": {"summary": "Against measurements on dense films and bulk glasses of oxides and oxynitrides, this method's mean error, and its root-mean-square error in a change, were: density 1% low and 5% (45 cases); Young's modulus 18% low and 21% (29 cases); index 1% high and 3% (34 cases); dielectric constant κ 3% low and 37% (76 cases); Tauc gap 13% low and 23% (31 cases, and 1 with no value). Over amorphous materials of all sorts, they were 1% high and 2% for 50 bond lengths, and 1% high and 13% for 53 coordination numbers. No formation energy or thermal conductivity was compared. Those cases had ε∞ from VASP's finite field at one k-point, so the index and κ with our DFT code's ε∞ haven't been compared with measurements.", "properties": {"density": {"bar": "met", "least_change_taken_as_resolved": "12%"}, "Young's modulus": {"bar": "missed, with an error in a change of 21% (23% among films), against a bar of 11% and 64% for predicting no change", "least_change_taken_as_resolved": "26%"}, "refractive index": {"bar": "missed, with an error in a change of 4.1% among films, against a bar of 3.5% and 19% for predicting no change", "least_change_taken_as_resolved": "7%"}, "dielectric constant κ": {"bar": "missed, with an error in a change of 37% (45% among films), against a bar of 15% and 90% for predicting no change", "least_change_taken_as_resolved": "57%"}, "mean bond length": {"bar": "missed, with an error in a change of 2.7% among films, against a bar of 2% and 22% for predicting no change", "least_change_taken_as_resolved": "4%"}, "mean coordination number": {"bar": "missed, with an error in a change of 13% (15% among films), against a bar of 10% and 69% for predicting no change", "least_change_taken_as_resolved": "17%"}}}, "atoms_in_the_cell": {"In": 28, "O": 62, "Si": 10}, "density_g_per_cm3": 5.782, "youngs_modulus_gpa": 108.16, "mean_coordination": 5.263, "mean_bond_length_angstrom": 2.062, "formation_energy_ev_per_atom": -2.113, "static_dielectric_constant": 12.426, "refractive_index": 1.979, "bulk_modulus_gpa": 96.194, "shear_modulus_gpa": 41.201, "electronic_dielectric_constant": 3.767, "hse06_gap_between_levels_at_gamma_ev": 2.722, "failures": [], "structure_from_the_learned_potential": {"cubic_cell_side_angstrom": 10.907, "positions_angstrom": {"In": [[5.819, 6.344, 0.313], [8.305, 5.133, 3.35], [0.968, 3.433, 10.441], [9.337, 1.519, 2.072], [3.614, 7.98, 2.934], [8.553, 3.817, 0.009], [3.201, 0.126, 5.427], [8.415, 9.255, 5.557], [5.292, 8.859, 6.64], [2.835, 5.333, 1.342], [8.838, 2.137, 4.991], [6.119, 1.189, 7.368], [9.222, 9.503, 1.025], [10.406, 6.374, 6.127], [5.891, 3.85, 2.525], [0.474, 0.223, 6.715], [10.469, 8.791, 8.638], [9.281, 0.784, 9.416], [9.251, 3.43, 7.705], [10.692, 7.451, 3.124], [1.426, 10.865, 10.777], [3.14, 7.642, 9.755], [4.324, 4.746, 7.946], [6.119, 0.106, 3.853], [3.278, 1.906, 2.319], [0.342, 3.977, 2.873], [6.933, 8.9, 9.158], [1.36, 3.525, 6.462]], "O": [[3.682, 8.443, 5.135], [0.967, 7.762, 9.826], [9.977, 8.028, 5.011], [2.325, 1.705, 9.929], [5.258, 8.377, 10.482], [6.429, 4.923, 4.358], [7.404, 4.98, 1.289], [10.164, 0.424, 0.441], [10.639, 8.026, 1.034], [2.386, 1.48, 7.073], [3.199, 9.809, 10.495], [6.233, 2.55, 5.731], [10.228, 10.244, 2.876], [2.01, 3.331, 1.492], [1.727, 3.783, 4.424], [4.099, 3.5, 3.595], [7.92, 3.015, 3.103], [2.364, 3.687, 8.412], [9.438, 7.02, 8.069], [4.395, 5.967, 9.555], [1.264, 0.216, 4.592], [3.068, 5.919, 3.523], [1.477, 5.447, 10.506], [8.335, 4.046, 5.872], [7.196, 8.311, 7.009], [10.817, 4.742, 7.231], [5.692, 7.121, 2.409], [5.704, 10.904, 0.0], [7.908, 0.32, 5.005], [9.761, 9.919, 7.034], [7.372, 0.507, 2.101], [1.706, 0.343, 1.961], [5.314, 2.044, 1.521], [7.442, 7.002, 9.887], [0.63, 5.952, 1.803], [8.08, 1.642, 7.949], [0.383, 10.743, 8.96], [6.748, 8.96, 4.054], [8.206, 4.712, 9.035], [4.542, 9.641, 1.98], [3.635, 7.845, 7.615], [5.211, 10.8, 5.845], [4.124, 0.716, 3.702], [5.688, 10.256, 8.293], [1.531, 8.823, 3.211], [1.46, 7.061, 6.248], [8.789, 9.614, 9.776], [10.148, 2.756, 9.502], [3.372, 4.632, 6.036], [3.074, 7.333, 0.974], [10.207, 3.338, 1.138], [10.24, 5.43, 4.099], [4.58, 2.37, 8.352], [8.371, 7.162, 3.012], [7.621, 1.888, 10.877], [4.748, 4.721, 1.041], [7.364, 8.842, 1.366], [2.054, 9.685, 6.715], [9.846, 6.001, 10.496], [6.114, 4.942, 7.037], [10.545, 2.117, 6.463], [10.433, 2.191, 3.653]], "Si": [[7.011, 8.025, 2.714], [2.987, 2.153, 8.491], [8.736, 6.229, 9.303], [3.194, 4.569, 4.421], [4.653, 9.692, 0.38], [6.65, 4.118, 5.786], [0.373, 6.656, 0.189], [0.936, 10.362, 3.166], [2.57, 8.162, 6.374], [6.474, 1.127, 0.86]]}}, "structure_relaxed_by_dft": {"cubic_cell_side_angstrom": 10.882, "positions_angstrom": {"In": [[5.809, 6.333, 0.312], [8.292, 5.126, 3.35], [0.981, 3.434, 10.406], [9.318, 1.521, 2.072], [3.604, 7.978, 2.924], [8.534, 3.829, 0.018], [3.189, 0.114, 5.427], [8.392, 9.236, 5.531], [5.279, 8.816, 6.597], [2.833, 5.328, 1.338], [8.798, 2.138, 4.992], [6.102, 1.175, 7.34], [9.174, 9.481, 1.035], [10.379, 6.344, 6.111], [5.874, 3.846, 2.524], [0.462, 0.219, 6.697], [10.436, 8.784, 8.62], [9.254, 0.788, 9.399], [9.242, 3.429, 7.692], [10.68, 7.447, 3.123], [1.407, 10.825, 10.763], [3.136, 7.631, 9.719], [4.318, 4.75, 7.936], [6.088, 0.101, 3.82], [3.265, 1.899, 2.306], [0.349, 3.966, 2.872], [6.914, 8.873, 9.121], [1.364, 3.508, 6.466]], "O": [[3.68, 8.434, 5.107], [0.967, 7.762, 9.798], [9.959, 8.011, 5.008], [2.336, 1.687, 9.936], [5.244, 8.354, 10.453], [6.415, 4.943, 4.358], [7.388, 4.994, 1.296], [10.138, 0.419, 0.45], [10.614, 8.023, 1.031], [2.398, 1.458, 7.076], [3.193, 9.794, 10.469], [6.248, 2.568, 5.728], [10.192, 10.198, 2.893], [2.001, 3.325, 1.488], [1.722, 3.78, 4.43], [4.093, 3.487, 3.594], [7.886, 3.006, 3.098], [2.363, 3.666, 8.413], [9.423, 7.009, 8.039], [4.391, 5.956, 9.547], [1.252, 0.217, 4.596], [3.064, 5.911, 3.514], [1.484, 5.45, 10.466], [8.338, 4.08, 5.858], [7.181, 8.267, 6.98], [10.819, 4.743, 7.25], [5.658, 7.089, 2.412], [5.709, 10.877, 10.855], [7.875, 0.32, 4.978], [9.71, 9.909, 7.021], [7.368, 0.486, 2.081], [1.688, 0.34, 1.962], [5.3, 2.025, 1.522], [7.426, 6.986, 9.863], [0.631, 5.949, 1.79], [8.055, 1.644, 7.93], [0.374, 10.738, 8.936], [6.715, 8.934, 4.045], [8.186, 4.698, 9.012], [4.552, 9.642, 1.978], [3.616, 7.781, 7.574], [5.203, 10.772, 5.822], [4.094, 0.717, 3.699], [5.654, 10.211, 8.255], [1.536, 8.804, 3.217], [1.477, 6.983, 6.123], [8.758, 9.594, 9.763], [10.134, 2.752, 9.486], [3.391, 4.617, 6.034], [3.064, 7.336, 0.97], [10.179, 3.339, 1.148], [10.225, 5.419, 4.088], [4.596, 2.365, 8.35], [8.356, 7.157, 3.007], [7.614, 1.897, 10.854], [4.738, 4.698, 1.031], [7.316, 8.8, 1.346], [2.016, 9.619, 6.698], [9.829, 5.994, 10.466], [6.117, 4.965, 7.046], [10.524, 2.121, 6.457], [10.405, 2.184, 3.662]], "Si": [[6.979, 7.996, 2.707], [3.001, 2.133, 8.497], [8.718, 6.217, 9.271], [3.192, 4.565, 4.421], [4.65, 9.674, 0.37], [6.648, 4.144, 5.787], [0.38, 6.655, 0.182], [0.927, 10.34, 3.17], [2.555, 8.109, 6.33], [6.467, 1.121, 0.847]]}}, "run_times": ["r²SCAN response to a field in our DFT code, 4 runs (100 atoms): 25 to 32 s each on one H100."]}